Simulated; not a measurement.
{"formula": "Cu2ZnSiTe2Se2", "space_group": "C2", "property": "spin–orbit splittings at the band edges", "method": {"name": "r²SCAN with spin–orbit coupling", "program": "dft", "known_error": "In our tests on 11 semiconductors with no atom heavier than tellurium, r²SCAN's split-off energies were typically 5% under the measured ones (in Carrier and Wei, arXiv:cond-mat/0403409), while its gaps are usually too narrow, and its spin splittings have had only one test against measurement (Sakano et al., arXiv:1205.3005)."}, "notes": ["The bands, and so the gap, were made self-consistent with spin–orbit coupling, with no atom moved.", "Coordinates of k are in the reciprocal axes of the conventional cell.", "The remaining notes are on the crystal's structure and ground state.", "r²SCAN puts Cu's and Ag's filled d levels too high, so such a compound's gap is typically 0.6 to 1.1 eV too narrow, and can close."], "caution": "Some of these results are doubtful; see the notes after them.", "structure": {"cell": {"a": 12.779, "b": 5.76, "c": 5.737, "beta": 115.88}, "sites": [["Cu", "4c", 0.2498, 0, 0.2779], ["Zn", "2a", 0, 0.4869, 0], ["Si", "2b", 0, 0.0264, 0.5], ["Te", "4c", 0.1314, 0.7658, 0.8697], ["Se", "4c", 0.1234, 0.2446, 0.3836]], "relaxed_in": "r²SCAN", "starting_structure": "a calculated one from the Open Quantum Materials Database"}, "values": {"r²SCAN_gap_without_the_coupling_eV": 0.72, "r²SCAN_gap_with_the_coupling_eV": 0.62, "valence_top_at": "near k = (0.01, 0, −0.01)", "conduction_bottom_at": "near k = (0.01, 0, −0.01)", "valence_split_off_energy_eV": 0.32, "valence_spin_splitting_meV": 6, "valence_spin_splitting_coefficient_α_eV_Å": 0.36, "conduction_spin_splitting_meV": 6, "conduction_spin_splitting_coefficient_α_eV_Å": 0.4}, "ground_state": {"method": "r²SCAN", "program": "dft", "energy_above_hull_meV_per_atom": 37, "magnetic_order": "none"}, "notes_on_the_results": {"notes": ["r²SCAN's gap with the coupling, 0.62 eV, is well under HSE06's with spin–orbit coupling, 1.21, which can make the spin splittings many times too large.", "Without the coupling, the valence edge at Γ has three levels within 195 meV. With it, the second pair of levels there lies 85 meV lower than the first, and the third 408 meV lower. That fits one threefold level which the crystal field has split, with a split-off energy of 321 meV, though the levels' orbitals weren't examined.", "Without the coupling, the conduction edge isn't a threefold level that lies clear of the other bands, so it gets no split-off energy.", "Spins at the valence edge: the band's two branches lie 6.2 meV apart. The edge lies 0.009 Å⁻¹ from Γ, where time reversal makes them meet, and 1.1 meV higher than the band there. Near Γ they part by 2αk, with a linear coefficient α of 0.36 eV Å roughly along [1 0 3], 0.06 along [0 1 0], and next to nothing at right angles to both. The spins keep mostly to one axis, roughly along [3 0 −1]. Their component along it makes up 100% of their squared length, with each direction of k weighted by its splitting squared. By the same measure, Rashba's pattern makes up 49%. But the spin–orbit field that splits the branches keeps less to one axis than the spins do, since they follow it more fully along some axes than along others. The field's share, which is the largest α² over the sum of α² along α's three principal axes, is 97%, and counts as the overall share.", "Spins at the conduction edge: the band's two branches lie 5.6 meV apart. The edge lies 0.008 Å⁻¹ from Γ, where time reversal makes them meet, and under 1 meV lower than the band there. Near Γ they part by 2αk, with a linear coefficient α of 0.40 eV Å along [2 0 −1], 0.25 roughly along [1 0 3], and 0.12 at right angles to both. The spins mix Rashba's pattern with Dresselhaus's. Their component along any one axis makes up at most 67% of their squared length, with each direction of k weighted by its splitting squared. By the same measure, Rashba's pattern makes up 85%."]}, "run_times": {"this_property": ["r²SCAN+SOC single point with band energies (8 atoms, 75 k-points, with a search for the band edges over many further k-points): 36 s on 16 vCPUs (AMD EPYC)."]}}